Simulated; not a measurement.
{"formula": "LaEuGa3O7", "space_group": "Cmm2", "property": "Bader charges", "method": {"name": "r²SCAN, with Bader's analysis of the density", "program": "our DFT code", "known_error": "In our tests on over 100 crystals, our DFT code's and VASP's mean charges of an element differed by 0.01 e in the median, and by about 0.3 e at most, in perchlorates, where our DFT code's match a calculation with all the electrons."}, "notes": ["Sites are numbered by element in the order of the structure's list, and are given only where an element's atoms differ by 0.05 e or more.", "A Bader charge is not an oxidation state: in a salt it's usually smaller, and in an alloy it also counts how the atoms share the space.", "Our own script averages the atoms' charges, and gives any maximum of the density on a bond between two like atoms of a non-metal or metalloid to those atoms.", "Electrons between the atoms, as in an electride, count as an atom's unless the density has a maximum there.", "The remaining notes are on the crystal's structure and ground state.", "r²SCAN can make the volume of a compound of divalent Eu 5% too small.", "r²SCAN can choose the wrong magnetic order in a metal."], "caution": "The crystal's structure or ground state is in some doubt; see the notes after the results.", "values": {"mean_charges_e": {"La": 2.23, "Eu": 1.68, "Ga": 1.88, "O": -1.36}, "charges_of_unlike_sites_e": {"Ga1": 1.92, "Ga2": 1.85, "Ga3": 1.86}, "mean_basin_volumes_Å3": {"La": 19.0, "Eu": 18.8, "Ga": 9.0, "O": 15.3}}, "structure": {"cell": {"a": 11.323, "b": 11.403, "c": 5.324}, "sites": [["La", "4e", 0, 0.1638, 0], ["Eu", "4d", 0.3387, 0, 0.017], ["Ga", "4c", 0.25, 0.25, 0.5053], ["Ga", "4d", 0.1447, 0, 0.4741], ["Ga", "4e", 0, 0.3568, 0.541], ["O", "2a", 0, 0, 0.3112], ["O", "2b", 0, 0.5, 0.6934], ["O", "4d", 0.133, 0, 0.813], ["O", "4e", 0, 0.3543, 0.2025], ["O", "8f", 0.1242, 0.2844, 0.7117], ["O", "8f", 0.2087, 0.1264, 0.302]], "relaxed_in": "r²SCAN", "starting_structure": "a guess, made by putting other elements into another crystal's structure, and relaxing or resizing it with learned potentials"}, "ground_state": {"method": "r²SCAN", "program": "our DFT code", "energy_above_hull_meV_per_atom": 16, "magnetic_order": "ferromagnetic", "kind_of_order_is_decided_in_this_method": false}, "notes_on_the_results": {"notes": ["The remaining notes are on the crystal's structure and ground state.", "Going by its formulas, the lowest mixture of competing phases holds more trivalent Eu than the crystal does. r²SCAN binds that ion too weakly, and so puts the crystal too low against that mixture.", "The magnetic order is undecided, since the lowest states are too close to rank with confidence.", "r²SCAN puts europium's filled 4f states too high, which often closes a gap, and then makes its magnetic order unreliable. In that functional the crystal's electrons nearly fill whole bands, so the real one may well be a semiconductor."]}, "run_times": {"this_property": ["Our DFT code, r²SCAN single point with Bader charges (24 atoms, 320 k-points, spin-polarised): 4.5 min on 16 vCPUs (Intel Xeon)."]}}